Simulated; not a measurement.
{"formula": "Mn2Fe(CN)6", "space_group": "P-31m", "property": "lattice thermal conductivity", "of": {"temperature_K": 300}, "method": {"name": "the phonons' Boltzmann equation with three-phonon, four-phonon and isotope scattering but none by spins, and wave-like tunnelling between branches, on forces from r²SCAN", "program": "The DFT code, and phono3py 4.13, with our own scripts for the force constants, the four-phonon rates and the isotopes' scattering", "known_error": "In our test of r²SCAN near 300 K on 44 crystals that are bonded in three dimensions, it lay typically 13% above single crystals' measured values and 50% above polycrystals', and one in ten was off by a factor of 2. None of those was a metal or a magnet, or held hydrogen. Our first tests had four-phonon rates from the quartic constants alone. With this record's method, on r²SCAN's or r²SCAN+rVV10's forces from the DFT code, 68 crystals' conductivities near 300 K lay a median of 12% above their measured values, and missed them by a factor of 1.3 on average. Most of those have no molecular ion."}, "notes": ["The crystal is taken as perfectly ordered, and any mixing of its elements on one kind of site, as in a solid solution, would usually lower the conductivity, and greatly if their masses differ widely.", "The conductivity is a mean over directions, for the perfect lattice as it is at 0 K, whether or not that survives to this temperature.", "The force constants were fitted to the forces in 44 randomly displaced supercells, with Born charges found by perturbation theory with PBEsol+U, on the crystal as relaxed in that, with a U of 3.5 eV on Fe and 3.9 eV on Mn.", "The forces are those of the antiferromagnetic state that was calculated, at 0 K. Heat that the spins carry is left out, and so is their scattering of phonons. That scattering would lower the lattice's part, above all where the spins are disordered. In our test at 300 K, MnF₂, MnO and MnTe, and NiO and Fe₂O₃ with a U, came out at 0.7 to 1.4 times their measured conductivities, but Cr₂O₃ at 3.4 times.", "The strongest bonds set the cubic forces' share, which says little of a loosely held atom.", "The carriers' medians are weighted by the heat that each mode carries, and that of the free path needn't be the product of the other two. These medians follow whichever modes still carry the heat, so more scattering can raise them.", "Branches are counted from the lowest at each wavevector.", "The phonons' mesh has 567 wavevectors, and a listed mode's share of the heat is that of all its equivalent wavevectors together. The modes nearest Γ also stand for the longer waves that the mesh misses, so their shares, and those of the lowest frequencies, depend on the mesh.", "Tunnelling between branches is in the conductivity, and is left out of the shares of the heat and of the medians.", "The heat capacity and the diffusivity too are the vibrations' alone.", "Wavevectors q are in the reciprocal axes of the conventional cell.", "The remaining notes are on the crystal's structure and ground state.", "r²SCAN can choose the wrong magnetic order, or give one to a crystal that really has none."], "caution": "The crystal's structure or ground state is in some doubt; see the notes after the results.", "structure": {"cell": {"a": 5.982, "c": 6.433}, "sites": [["Mn", "2c", "1/3", "2/3", 0], ["Fe", "1b", 0, 0, 0.5], ["C", "6k", 0.2445, 0, 0.3215], ["N", "6k", 0.3826, 0, 0.1916]], "relaxed_in": "r²SCAN", "starting_structure": "a calculated one from the Open Quantum Materials Database"}, "values": {"conductivity_W_per_m_K": 4.3, "conductivity_by_axis_W_per_m_K": {"a": 4.2, "b": 4.2, "c": 4.4}, "isotopically_pure_conductivity_W_per_m_K": 4.3, "conductivity_in_100_nm_grains_W_per_m_K": 3.0, "conductivity_by_axis_within_one_100_nm_grain_W_per_m_K": {"a": 2.9, "b": 2.9, "c": 3.2}, "frequency_below_which_heat_is_carried_in_100_nm_grains_cm-1": {"50%": 73, "90%": 160}, "percent_of_heat_by_the_lowest_three_branches_in_100_nm_grains": 75, "lattice_thermal_diffusivity_mm2_per_s": 2.0, "isochoric_heat_capacity_MJ_per_m3_K": 2.13, "heat_carriers": {"median_free_path_nm": 28, "median_speed_km_per_s": 2.9, "median_lifetime_ps": 7.7, "percent_of_heat_capacity_that_carries_half_the_heat": 0.93}, "frequency_below_which_heat_is_carried_cm-1": {"50%": 60, "90%": 145}, "percent_of_heat_by_frequency_cm-1": {"0 to 40": 26, "40 to 60": 23, "60 to 80": 19, "80 to 100": 9, "100 to 120": 8, "120 to 140": 4, "140 to 160": 3, "160 to 180": 2, "over 180": 5}, "percent_of_heat_by_branch": {"1": 35, "2": 26, "3": 20, "4": 3, "5": 2, "6": 2, "7 to 45": 11}, "modes_that_carry_the_most_heat": [{"branch": 1, "at": "q = (1/9, 0, 0)", "equivalent_wavevectors": 6, "frequency_cm-1": 20, "speed_km_per_s": 2.8, "lifetime_ps": 87, "percent_of_heat": 6.6}, {"branch": 3, "at": "q = (1/9, 0, 0)", "equivalent_wavevectors": 6, "frequency_cm-1": 42, "speed_km_per_s": 5.8, "lifetime_ps": 18, "percent_of_heat": 5.6}, {"branch": 2, "at": "q = (1/9, 0, 1/7)", "equivalent_wavevectors": 12, "frequency_cm-1": 38, "speed_km_per_s": 4.2, "lifetime_ps": 16, "percent_of_heat": 5.1}, {"branch": 1, "at": "q = (1/9, 0, 1/7)", "equivalent_wavevectors": 12, "frequency_cm-1": 28, "speed_km_per_s": 2.7, "lifetime_ps": 37, "percent_of_heat": 4.8}, {"branch": 2, "at": "q = (1/9, 0, 0)", "equivalent_wavevectors": 6, "frequency_cm-1": 32, "speed_km_per_s": 4.4, "lifetime_ps": 21, "percent_of_heat": 3.9}, {"branch": 1, "at": "q = (1/9, 1/9, 0)", "equivalent_wavevectors": 6, "frequency_cm-1": 38, "speed_km_per_s": 3.2, "lifetime_ps": 42, "percent_of_heat": 3.3}, {"branch": 3, "at": "q = (1/9, 0, 1/7)", "equivalent_wavevectors": 12, "frequency_cm-1": 70, "speed_km_per_s": 5.9, "lifetime_ps": 4.8, "percent_of_heat": 2.9}, {"branch": 3, "at": "q = (0, 0, 1/7)", "equivalent_wavevectors": 2, "frequency_cm-1": 49, "speed_km_per_s": 6.3, "lifetime_ps": 17, "percent_of_heat": 2.6}], "heat_capacity_weighted_anharmonic_linewidth_percent_of_frequency": 2.7, "cubic_forces_at_classical_thermal_displacements_percent_of_harmonic": 16, "four_phonon_percent_of_heat_carrying_phonons_scattering": 10, "tunnelling_percent_of_conductivity": 7}, "ground_state": {"method": "r²SCAN", "program": "dft", "energy_above_hull_meV_per_atom": 191, "magnetic_order": "antiferromagnetic"}, "notes_on_the_results": {"notes": ["The isotopes' scattering is by Tamura's formula, with each atom's density of modes from our own sum over 22,222 wavevectors, in place of phono3py's widths.", "The four-phonon rates are our own sum of the golden rule. Beside the quartic constants, their amplitude has the cubic ones in second order, which cancel much of the quartic term where stiff bonds swing.", "Resonances, which the three-phonon rates already count, are subtracted from the four-phonon ones, and a rate that then falls below zero is set to zero.", "The conductivity would be 12% higher without four-phonon scattering, and unchanged in the relaxation-time approximation.", "Our own correction for the longest sound waves, which phono3py's mesh samples poorly, gives 14% of the conductivity.", "The grains' walls are taken to scatter every phonon. The conductivity in grains includes 0.28 W/(m K) of tunnelling, which was calculated again with the walls' scattering added to the modes' widths. The values by axis within one grain include tunnelling.", "Tunnelling isn't calculated again for the mean values without four-phonon scattering and with one isotope of each element, but is held at 0.28 W/(m K).", "By the fitted force constants, the lowest optical mode at Γ is 124 cm⁻¹, moving the atoms mostly along c, with 88% of its kinetic energy on Mn; and the lowest mode of the waves that double the cell, at L, is 71 cm⁻¹, with 45% of its kinetic energy on Mn, 23% on N, 16% on Fe and 16% on C. A mode can be low because its atoms are heavy, so these shares needn't show which atom is held most loosely.", "A separate calculation of its harmonic spectrum, by frozen waves, found no imaginary mode at its own wavevectors.", "The remaining notes are on the crystal's structure and ground state.", "Without a U, the gap in r²SCAN of a compound with moments on an open d shell can be several times too narrow."]}, "run_times": {"this_property": ["Drawing of randomly displaced supercells: 2 s on 4 vCPUs (AMD EPYC).", "r²SCAN single point, 48 runs (spin-polarised): from 10 s (90 atoms, 2 k-points) to 85 s (150 atoms, 6 k-points) on 16 vCPUs (AMD EPYC), summing to 23 min.", "PBEsol+U single point (30 atoms, 32 k-points, spin-polarised): 17 s on 4 vCPUs (AMD EPYC).", "PBEsol+U single point (30 atoms, 108 k-points, spin-polarised): 16 s on 16 vCPUs (AMD EPYC).", "PBEsol+U relaxation (30 atoms, 32 k-points, spin-polarised, 6 steps): 19 s on 16 vCPUs (AMD EPYC).", "PBEsol+U single point with band energies, 2 runs (30 atoms, 108 k-points, spin-polarised): 11 s (bands at 22 k-points) and 18 s (bands at 38 k-points) on 16 vCPUs (AMD EPYC).", "PBEsol+U DFPT permittivity and Born charges with their ground state (30 atoms, 32 k-points, spin-polarised): 2.1 min on 16 vCPUs (AMD EPYC).", "phono3py and our own script, phonon Boltzmann transport with three-phonon scattering and randomly sampled four-phonon processes, after a fit of force constants to given forces (15 atoms, 567 three-phonon q-points): 14 min on 16 vCPUs (AMD EPYC).", "Together these used 11 vCPU-hours."]}}